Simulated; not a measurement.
{"formula": "Zn3BeS4", "space_group": "I-42m", "property": "self-trapping of a carrier as a small polaron", "of": {"carrier": "electron"}, "method": {"name": "r²SCAN supercell at one k-point, searched from several distortions in PBEsol, with the carrier's self-interaction avoided by taking its energy from an orbital of the distorted, neutral cell and its forces from a run with a twentieth of it, and corrected for the cell's size", "program": "VASP 6.6.1, with our DFT code for the permittivities, and pydefect 0.10.1 for the correction", "known_error": "In 34 cases in oxides and halides, of which only three were free holes, it agreed with measurement on whether a carrier traps itself."}, "notes": ["A starting distortion around a single atom was calculated for Zn, and for no other element.", "The remaining notes are on the crystal's structure and ground state.", "The gap in r²SCAN is typically 20 to 30% too narrow, by our tests."], "values": {"trapping_energy_eV": 0.0}, "structure": {"cell": {"a": 5.262, "c": 10.485}, "sites": [["Zn", "2a", 0, 0, 0], ["Zn", "4d", 0, 0.5, 0.25], ["Be", "2b", 0, 0, 0.5], ["S", "8i", 0.2329, 0.2329, 0.382]], "relaxed_in": "r²SCAN", "starting_structure": "a calculated one from the Alexandria database"}, "ground_state": {"method": "r²SCAN", "program": "our DFT code", "energy_above_hull_meV_per_atom": 12, "magnetic_order": "none"}, "notes_on_the_results": {"notes": ["The supercell has 48 atoms, and its images lie 9.8 Å apart. In that cell, at one mean-value k-point, away from Γ, VASP relaxed three starting distortions with PBEsol, in which none bound the electron, and then the likeliest that hadn't stayed localised with r²SCAN. In r²SCAN, at that k-point, the undistorted cell's lowest empty orbital is 50% on Zn, 36% on S and 14% on Be, counting only what lies within spheres about the atoms, which would miss much of it if it is s-like.", "No self-trapped electron was found. Held on a single Zn (one with 4 S neighbours), it costs 0.63 eV more than a free electron at the conduction-band bottom, and is on the verge of spreading out. So the trapping energy is given as 0. A large polaron, wider than the cell, isn't ruled out."]}, "run_times": {"this_property": ["Our DFT code, r²SCAN single point (8 atoms, 75 k-points): 5 s on 4 vCPUs (AMD EPYC).", "Our DFT code, r²SCAN DFPT Γ-point phonons, permittivity and Born charges with their ground state (8 atoms, 75 k-points, further k-points of its own for the field's response): 39 s on 4 vCPUs (AMD EPYC).", "pydefect, finite-size charge corrections, 3 runs: 2 s each on 4 vCPUs (AMD EPYC), summing to 6 s."]}}